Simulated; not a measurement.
{"formula": "In2Bi", "space_group": "P6_3/mmc", "property": "orbital make-up of the electronic states", "method": {"name": "r²SCAN+rVV10, with Löwdin's projections of the states", "program": "our DFT code", "known_error": "In our tests on 61 crystals, our DFT code and VASP agreed within 0.05 eV on a centre and 1 point on a share nine times in ten, but another choice of orbitals often changes a share by 10 to 60% of itself, and typically moves a centre by 0.1 eV, or by 0.3 for an early metal's d and 0.7 for a metal's p."}, "notes": ["Our DFT code projects the states on free atoms' orbitals, made orthogonal by Löwdin's method, and our own script averages over energy, so counts and shares are approximate.", "A shell's centre is the mean energy of the middle 80% of its filled states, over all its element's atoms, and its marks are the means around their 10% and 90% points. Its count includes its share of the bonds, so a formally empty shell has one too.", "Energies are from the Fermi level, and states are counted down to −17 eV. A shell may have gaps between its marks, so its centre is a mean and needn't be a level. Weight in a distant band can pull a mark far out, and the centre too.", "Densities of states are of both spins, and are converged to about 5%, except beside narrow peaks and in dips. Those at the Fermi level are averaged over about 0.1 eV, so beside a steep edge they take in its tail.", "The rest of the states lies in shells that aren't named, such as most elements' outer s, or in no orbital, as between the atoms.", "These states are calculated without spin–orbit coupling, which would split Bi 6p and In 5p."], "caution": "The crystal's structure or ground state is in some doubt; see the notes after the results.", "structure": {"cell": {"a": 5.494, "c": 6.492}, "sites": [["In", "2a", 0, 0, 0], ["In", "2c", "1/3", "2/3", 0.25], ["Bi", "2d", "1/3", "2/3", 0.75]], "relaxed_in": "r²SCAN+rVV10", "starting_structure": "a calculated one from the Materials Project"}, "values": {"filled_shells": {"In 5s": {"electrons_per_atom": 1.5, "centre_eV": -4.48, "lower_mark_eV": -7.4, "upper_mark_eV": -1.1}, "In 5p": {"electrons_per_atom": 1.6, "centre_eV": null, "lower_mark_eV": null, "upper_mark_eV": -0.7}, "Bi 6s": {"electrons_per_atom": 1.7, "centre_eV": -10.65, "lower_mark_eV": -11.9, "upper_mark_eV": -4.7}, "Bi 6p": {"electrons_per_atom": 3.1, "centre_eV": -2.77, "lower_mark_eV": -6.5, "upper_mark_eV": -0.6}}, "states_at_the_fermi_level_per_eV_per_atom": 0.42, "mean_states_per_eV_per_atom_in_ranges_from_the_fermi_level": {"−1.5 to 0 eV": 0.49, "−0.3 to 0 eV": 0.39, "0 to 0.3 eV": 0.4, "0 to 1.5 eV": 0.46}, "shares_at_the_fermi_level_percent": {"In 5p": 47, "Bi 6p": 27, "In 5s": 19, "Bi 6s": 4, "the rest": 3}, "states_at_the_fermi_level_per_eV_per_atom_of_its_element": {"In 5s": 0.12, "In 5p": 0.3, "Bi 6s": 0.049, "Bi 6p": 0.34}}, "ground_state": {"method": "r²SCAN+rVV10", "program": "our DFT code", "energy_above_hull_meV_per_atom": 48, "magnetic_order": "none"}, "notes_on_the_results": {"notes": ["Part of In 5p lies far down, among the s bands, which pull its lower mark down to −10.7 eV, and can pull its centre too, which comes out at −3.91 eV, so neither is given as a value.", "Within 1.5 eV of the Fermi level the density of states, per eV and atom and averaged over about 0.1 eV, is highest (0.63) at −1.45 eV. Within 1.5 eV of the Fermi level it is lowest (0.38) at −0.20 eV.", "The remaining notes are on the crystal's structure and ground state.", "Only estimates put some other structures of this formula higher, so one may still be lower. They rest on stored DFT results in our DFT code's r²SCAN, shifted by a fit to the scale of our DFT code's r²SCAN+rVV10. Only the shift depends on structures that a learned potential relaxed."]}, "run_times": {"this_property": ["Our DFT code, r²SCAN+rVV10 single point with density of states (6 atoms, 384 k-points, 1,960-point k-mesh for the density of states): 8 s on 16 vCPUs (AMD EPYC)."]}}